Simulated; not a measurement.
{"formula": "Rb2VSe2S", "space_group": "C2/m", "property": "refractive index and optical absorption", "method": {"name": "r²SCAN+rVV10 by independent particles, moved to HSE06's gap, without excitons, local fields, phonons or spin–orbit coupling", "program": "dft", "known_error": "In our tests on 54 crystals with direct gaps over 1.2 eV, it missed the refractive index measured below the gap by 3% on average, while Abbe numbers were about a quarter too high, and absorption near the edge was often only half the measured."}, "notes": ["The onsets share the error of HSE06's gap. We have no test on such crystals, and in our tests on other compounds of early transition metals HSE06 was usually wider than the measured gap, mostly an edge of absorption, by 0.4 to 1.0 eV.", "Coordinates of k are in the reciprocal axes of the conventional cell."], "caution": "Some of these results are doubtful; see the notes after them.", "values": {"refractive_index_at_long_wavelengths": 2.15, "electronic_permittivity": 4.61, "refractive_index_at_589_nm": 2.36, "refractive_index_at_589_nm_by_polarisation": {"along b": 2.06, "at 8° from a": 2.4, "nearly perpendicular to the ab plane": 2.58}, "birefringence_at_long_wavelengths": 0.32, "birefringence_at_589_nm": 0.523, "abbe_number": null, "onset_of_direct_absorption_at_1_per_μm_eV": 2.17, "onset_above_band_gap_eV": 0.17, "onset_of_direct_absorption_at_10_per_μm_eV": 3.19, "direct_absorption_at_589_nm_per_μm": 0, "efficiency_of_an_ideal_solar_cell_0.5_μm_thick_by_direct_absorption_percent": 13.2}, "structure": {"cell": {"a": 13.626, "b": 7.042, "c": 9.842, "beta": 126.2}, "sites": [["Rb", "4i", 0.0835, 0, 0.3522], ["Rb", "4i", 0.2878, 0, 0.1796], ["V", "4i", 0.3971, 0, 0.839], ["Se", "4i", 0.2057, 0, 0.7724], ["Se", "4i", 0.3974, 0, 0.6082], ["S", "4g", 0, 0.2498, 0]], "relaxed_in": "r²SCAN+rVV10", "starting_structure": "a calculated one from the Open Quantum Materials Database"}, "ground_state": {"method": "r²SCAN+rVV10", "program": "dft", "energy_above_hull_meV_per_atom": 5, "magnetic_order": "none"}, "notes_on_the_results": {"notes": ["Every transition is moved up by 1.17 eV, which makes the least direct gap 2.16 eV, as in HSE06. The band gap in HSE06 is 2.00 eV, and without phonons nothing is absorbed between the two.", "The transition across r²SCAN+rVV10's least direct gap, at a point near k = (0.02, 0.44, −0.01), is forbidden or nearly so: its Kane energy 2|p|²/m is under 0.01 eV. The first transition at that point whose mean Kane energy is 1 eV or more lies 1.91 eV higher.", "Some polarisation reaches 1 per μm at 2.16 eV, and at 2.69 eV all of them do, a spread of 0.53 eV. The first polarisation lies nearly perpendicular to the ab plane and the last along b, 90° apart. In between, the strongest absorption falls back to 0.46 per μm, at 2.43 eV.", "Up to 9 eV, the mean ε₂, smoothed by 0.1 eV, has 5 peaks, of which the lowest in energy and the most prominent are 3.3 at 3.4 eV, 9.4 at 4.0 eV, 3.9 at 6.0 eV and 3.9 at 6.8 eV.", "The mean index rises by 0.2150 from 656 to 486 nm, for an Abbe number of 6.3, which doesn't count, since the crystal absorbs at or near those wavelengths.", "Sunlight (AM1.5G) offers 14.6 mA/cm² above the band gap of 2.00 eV, of which a film 500 nm thick on a mirror, with no reflection at its front, absorbs 8.5 by direct transitions. With only the radiative loss of a perfect absorber with that gap, a film's efficiency would be 13.2%. That is as uncertain as the absorption near the edge.", "The shift exceeds the gap that it corrects, so the strength of the absorption near the edge is uncertain.", "The remaining notes are on the crystal's structure and ground state.", "The crystal's relaxation began in space group P-1 with 12 atoms in the primitive cell, and ended within 0.03 Å of the higher symmetry of space group C2/m.", "At its size, the gap in r²SCAN+rVV10 is typically 20 to 40% too narrow, by our tests, and can be under half the real one."]}, "run_times": {"this_property": ["HSE06 single point with band energies (12 atoms, 48 k-points, bands at 6 k-points): 14 s on 32 vCPUs (AMD EPYC).", "r²SCAN+rVV10 single point with independent-particle optics (12 atoms, 100 k-points, 146 bands, k·p interpolation between the k-points): 60 s on 16 vCPUs (Intel Xeon).", "r²SCAN+rVV10 single point with independent-particle optics (12 atoms, 100 k-points, 1 k-point for the optics, 30 empty bands): 38 s on 16 vCPUs (Intel Xeon).", "Together these used 34 vCPU-minutes."]}}